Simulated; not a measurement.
{"formula": "C15H11Cl2NO4", "space_group": "P-1", "property": "band gap", "method": {"name": "HSE06, without phonons or spin–orbit coupling, but for the values that name the coupling", "program": "dft", "known_error": ""}, "notes": ["Coordinates of k are in the reciprocal axes of the conventional cell."], "values": {"band_gap_eV": 2.82, "gap_type": "indirect", "valence_top_at": "zone-boundary point k = (0.5, 0, 0.5)", "conduction_bottom_at": "zone-boundary point k = (0.5, 0.5, 0.5)", "least_direct_gap_eV": 2.85, "least_direct_gap_at": "zone-boundary point k = (0.5, 0, 0.5)", "band_gap_with_spin_orbit_eV": 2.82}, "structure": {"cell": {"a": 7.2, "b": 8.56, "c": 11.932, "alpha": 77.4, "beta": 82.74, "gamma": 83.31}, "sites": [["C", "2i", 0.0355, 0.275, 0.1528], ["C", "2i", 0.0415, 0.5674, 0.8553], ["C", "2i", 0.0831, 0.8398, 0.8514], ["C", "2i", 0.2012, 0.5563, 0.5681], ["C", "2i", 0.222, 0.7176, 0.5603], ["C", "2i", 0.2305, 0.5233, 0.8679], ["C", "2i", 0.2638, 0.4891, 0.4724], ["C", "2i", 0.2738, 0.8014, 0.865], ["C", "2i", 0.3039, 0.8087, 0.4587], ["C", "2i", 0.3446, 0.6412, 0.8728], ["C", "2i", 0.3452, 0.5767, 0.3705], ["C", "2i", 0.3651, 0.7389, 0.3633], ["C", "2i", 0.3987, 0.9286, 0.872], ["C", "2i", 0.4503, 0.8299, 0.2511], ["C", "2i", 0.4719, 0.0139, 0.7514], ["H", "2i", 0.1376, 0.483, 0.6459], ["H", "2i", 0.1839, 0.242, 0.1592], ["H", "2i", 0.1731, 0.7725, 0.6337], ["H", "2i", 0.2869, 0.3991, 0.8753], ["H", "2i", 0.3163, 0.9352, 0.4538], ["H", "2i", 0.3145, 0.0163, 0.9166], ["H", "2i", 0.3602, 0.0414, 0.6937], ["H", "2i", 0.3937, 0.5209, 0.2978], ["H", "2i", 0.421, 0.067, 0.2861], ["H", "2i", 0.4919, 0.6086, 0.8853], ["H", "2i", 0.4826, 0.1625, 0.9869], ["O", "2i", 0.1821, 0.2398, 0.5728], ["O", "2i", 0.2879, 0.2639, 0.3923], ["O", "2i", 0.4425, 0.137, 0.0695], ["O", "2i", 0.4607, 0.7711, 0.1656], ["N", "2i", 0.2433, 0.3188, 0.4797], ["Cl", "2i", 0.0123, 0.9618, 0.1622], ["Cl", "2i", 0.1053, 0.5769, 0.1508]], "relaxed_in": "r²SCAN+rVV10", "starting_structure": "a measured one from the Crystallography Open Database"}, "ground_state": {"method": "r²SCAN+rVV10", "program": "dft", "energy_above_hull_meV_per_atom": 368, "band_gap_eV": 1.93, "magnetic_order": "none"}, "notes_on_the_results": {"notes": ["Spin–orbit coupling doesn't change the gap in r²SCAN on this structure, and so is taken not to change HSE06's.", "The remaining notes are on the crystal's structure and ground state.", "Its volume ends 6% smaller than in the measured structure from which it began. The calculation leaves out thermal and zero-point expansion."]}, "run_times": {"this_property": ["HSE06 single point with band energies (66 atoms, 12 k-points, bands at 6 k-points): 56 s on 32 vCPUs (Intel Xeon).", "r²SCAN single point, 2 runs (66 atoms): 6 s (18 k-points) and 13 s (72 k-points) on 16 vCPUs (AMD EPYC).", "r²SCAN single point with band energies, 2 runs (66 atoms, 18 k-points): 18 s (bands at 96 k-points) and 41 s (bands at 53 k-points) on 16 vCPUs.", "r²SCAN+SOC single point with band energies (66 atoms, 18 k-points, with a search for the band edges over many further k-points): 19 s on 16 vCPUs (AMD EPYC).", "Together these used 56 vCPU-minutes.", "Of these, the runs added for a study of the band edges with spin–orbit coupling (methods run: r²SCAN, r²SCAN+SOC) used 26 vCPU-minutes.", "A calculation may also rest on runs that weren't added for it."]}}